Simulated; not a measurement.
{"formula": "C10H12FeN6O2PdS4", "space_group": "P-1", "property": "lattice thermal conductivity", "of": {"temperature_K": 300}, "method": {"name": "the phonons' Boltzmann equation with three-phonon, four-phonon and isotope scattering but none by spins, and wave-like tunnelling between branches, on forces from r²SCAN+rVV10", "program": "The DFT code, phono3py 4.13 and FourPhonon 1.3, with our own scripts for the force constants", "known_error": "In our tests near 300 K, some in PBEsol, crystals that were too anharmonic for this method or had imaginary modes came out at 0.3 to 4 times the measured value."}, "notes": ["The forces are those of the antiferromagnetic state that was calculated, at 0 K. Heat that the spins carry is left out, and so is their scattering of phonons. That scattering would lower the lattice's part, above all where the spins are disordered. In our test at 300 K, MnF₂, MnO and MnTe, and NiO and Fe₂O₃ with a U, came out at 0.7 to 1.4 times their measured conductivities, but Cr₂O₃ at 3.4 times.", "An element's sites are numbered in the order in which the structure lists them.", "Wavevectors q are in the reciprocal axes of the conventional cell.", "The remaining notes are on the crystal's structure and ground state.", "Without a U, the gap in r²SCAN+rVV10 of a compound with moments on an open d shell can be several times too narrow.", "r²SCAN+rVV10 can choose the wrong magnetic order, or give one to a crystal that really has none."], "caution": "Some of these results are doubtful; see the notes after them.", "values": {"conductivity_W_per_m_K": null}, "structure": {"cell": {"a": 7.306, "b": 7.803, "c": 8.214, "alpha": 90.89, "beta": 92.73, "gamma": 69.87}, "sites": [["Fe", "1a", 0, 0, 0], ["Pd", "1h", 0.5, 0.5, 0.5], ["C", "2i", 0.0147, 0.4263, 0.3509], ["C", "2i", 0.0167, 0.3245, 0.4888], ["C", "2i", 0.2853, 0.8932, 0.3241], ["C", "2i", 0.3004, 0.1841, 0.9176], ["C", "2i", 0.3597, 0.6885, 0.8396], ["O", "2i", 0.0967, 0.2095, 0.921], ["N", "2i", 0.0023, 0.3982, 0.6373], ["N", "2i", 0.1868, 0.9537, 0.2075], ["N", "2i", 0.2233, 0.8064, 0.884], ["H", "2i", 0.0267, 0.366, 0.2301], ["H", "2i", 0.0362, 0.2739, 0.8173], ["H", "2i", 0.0296, 0.1822, 0.4793], ["H", "2i", 0.3191, 0.314, 0.8929], ["H", "2i", 0.3664, 0.1345, 0.0369], ["H", "2i", 0.3701, 0.0851, 0.824], ["S", "2i", 0.4175, 0.8179, 0.4919], ["S", "2i", 0.4465, 0.4784, 0.2166]], "relaxed_in": "r²SCAN+rVV10", "starting_structure": "a measured one from the Crystallography Open Database"}, "ground_state": {"method": "r²SCAN+rVV10", "program": "dft", "energy_above_hull_meV_per_atom": 281, "magnetic_order": "antiferromagnetic", "kind_of_order_is_decided_in_this_method": false}, "notes_on_the_results": {"notes": ["The conductivity isn't settled, since the calculation gives its phonons a mean width of 51.5% of their frequencies, counting none as over 100%, which is too wide for the method, whose limit is 8%. That width may be the method's error, since the crystal has stiff bonds, with phonons up to 3182 cm⁻¹, and where such bonds swing, as in a molecular ion, this method can overstate four-phonon scattering. Without four-phonon scattering, whose calculated rates are unsure once they are so high, the mean width would be 5.2%. The fitted force constants give no imaginary phonon.", "The mesh of phonons is too coarse for it. Much of the heat would pass by tunnelling between modes, which this method overestimates in a crystal of weakly bound layers, chains or molecules. The solution itself came to 2.22 W/(m K), as a mean over directions. That and the figures below may be far off, and count as no values. In our tests, crystals that were too anharmonic mostly came out at 0.4 to 0.9 times their measured conductivities, but CuI at 4 times. The force constants were fitted to the forces in 70 randomly displaced supercells, with Born charges found by perturbation theory with PBEsol+U, on the crystal as relaxed in that, with a U of 3.5 eV on Fe.", "By direction, the solution came to 0.94 W/(m K) along a, 2.45 along b and 3.07 along c, and its principal values are 0.94, 2.59 and 3.14. The lowest lies 1° from a. The lowest isn't settled, since much of it is tunnelling between modes, which this method overestimates across weakly bound layers or chains.", "The heat capacity is 1.71 MJ/(m³ K). In displacements as large as classical thermal motion's, the cubic forces are 16% of the harmonic ones. The strongest bonds set that figure, which says little of a loosely held atom. Over all the modes, most of which carry little heat, the phonons' widths are on average 51.5% of their frequencies, and would be 5.2% without four-phonon scattering. Four-phonon collisions make 60% of the scattering of those that carry the heat.", "Half of the heat is carried by phonons below 25 cm⁻¹, and nine tenths below 173, in a spectrum that reaches 3182 and whose widest gap runs from 2152 to 3009. Half is carried by free paths of over 1.5 nm, in modes that hold 0.29% of the heat capacity. Half is carried by phonons that are faster than 2.0 km/s, and half by those that live longer than 0.73 ps. These medians follow whichever modes still carry the heat, so more scattering can raise them.", "By frequency, in steps of 50 cm⁻¹ from zero, the shares of the heat are 71, 13, 5, 2, 2 and 5%, with 2% above 300. By branch, counted from the lowest at each wavevector, the first 6 carry 17, 48, 5, 2, 2 and 2%, and the other 102 together 25%.", "These are the 8 modes with the largest shares of the heat on this mesh of 125 wavevectors, each with its number of equivalent wavevectors, its frequency, speed and lifetime, and their joint share: branch 2 at q = (0, 0, 1/5), ×2, 22 cm⁻¹, 3.5 km/s, 4.8 ps, 22.2%; branch 2 at q = (1/5, 0, 0), ×2, 18 cm⁻¹, 2.2 km/s, 4.8 ps, 10.6%; branch 2 at q = (1/5, 0, −1/5), ×2, 26 cm⁻¹, 3.1 km/s, 1.1 ps, 4.1%; branch 1 at q = (1/5, 0, 0), ×2, 18 cm⁻¹, 2.0 km/s, 2.1 ps, 3.7%; branch 1 at q = (1/5, 1/5, 0), ×2, 14 cm⁻¹, 2.9 km/s, 0.73 ps, 2.7%; branch 3 at q = (0, 1/5, 0), ×2, 34 cm⁻¹, 3.9 km/s, 0.40 ps, 2.5%; branch 2 at q = (1/5, 0, 1/5), ×2, 25 cm⁻¹, 2.2 km/s, 1.0 ps, 1.8%; branch 2 at q = (1/5, 1/5, −1/5), ×2, 30 cm⁻¹, 2.5 km/s, 0.72 ps, 1.7%. The modes nearest Γ also stand for the longer waves that the mesh misses, so their shares, and those of the lowest frequencies, depend on the mesh. The four-phonon rates are sampled at random, so the lifetime and share of a mode that is scattered mostly that way can be far off.", "It would be 15% higher without four-phonon scattering, the same with one isotope of each element, and the same by relaxation times. Tunnelling between modes gives 97% of it, or 2.2 W/(m K), which is left out of the shares of the heat above. In grains of 100 nm, whose walls scatter every phonon, it is 2.22 W/(m K), or 100% as much. That includes 2.2 W/(m K) of tunnelling, which was calculated again with the walls' scattering added to the modes' widths. Of the heat in those grains, tunnelling aside, half is carried below 26 cm⁻¹ and nine tenths below 191, and the lowest three branches carry 68%. Tunnelling isn't calculated again for the mean values without four-phonon scattering and with one isotope of each element, but is held at 2.2 W/(m K).", "By the fitted force constants, the lowest optical mode at Γ is 51 cm⁻¹, with 36% of its kinetic energy on C (15% on C2 and 11% on C1), 31% on S (18% on S1 and 13% on S2), 17% on N (10% on N1) and 10% on H; and the lowest mode of the waves that double the cell, at q = (0, 0, 1/2), is 12 cm⁻¹, moving the atoms mostly along a, with 22% of its kinetic energy on C, 22% on S (14% on S2), 22% on N, 20% on Fe and 11% on O. Under 40 cm⁻¹ the fit can be off by tens of cm⁻¹, and can hide a weak instability. A mode can be low because its atoms are heavy, so these shares needn't show which atom is held most loosely.", "At 300 K its phonons are strongly damped. Heat then also shifts their frequencies, which is left out, and can change the value by a third or more. The widths and the four-phonon share may be too high, and the conductivity too low, since the crystal has stiff bonds, with phonons up to 3182 cm⁻¹, and where such bonds swing, as in a molecular ion, this method can overstate four-phonon scattering. Hydrogen's zero-point motion is large, and its effect on the force constants is left out. In our test, r²SCAN gave LiH 1.5 times its measured conductivity, and NaH 3 times a pressed pellet's.", "In its harmonic spectrum, by frozen waves, a mode at Γ or on the zone's boundary is too soft, beside the calculation's noise, to be sure of its frequency or that it's real.", "The remaining notes are on the crystal's structure and ground state.", "Its volume ends 5% smaller than in the measured structure from which it began. The calculation leaves out thermal and zero-point expansion.", "With one of its ions in another spin state, the crystal lies about as low, and the real one may be in that state."]}, "run_times": {"this_property": ["Drawing of randomly displaced supercells: 14 s on 4 vCPUs (AMD EPYC).", "r²SCAN+rVV10 single point, 72 runs (spin-polarised): from 90 s (216 atoms, 12 k-points) to 29 min (360 atoms, 12 k-points) on 16 vCPUs, summing to 9.6 h.", "r²SCAN+rVV10 single point, 2 runs (360 atoms, 18 k-points, spin-polarised): 11 to 18 min each on 32 vCPUs (Intel Xeon).", "PBEsol+U single point, 2 runs (72 atoms, 12 k-points, spin-polarised): 16 s each on 16 vCPUs (AMD EPYC).", "PBEsol+U search for the lowest filling of the orbitals (72 atoms, 4 k-points, spin-polarised, light settings): 16 s on 16 vCPUs (AMD EPYC).", "PBEsol+U relaxation, 3 runs (72 atoms, spin-polarised): from 19 s (12 k-points, 2 steps) to 1.7 min (12 k-points, 18 steps) on 16 vCPUs (AMD EPYC), summing to 2.8 min.", "PBEsol+U single point with band energies, 2 runs (72 atoms, 45 k-points, spin-polarised): 48 s (bands at 29 k-points) and 87 s (bands at 78 k-points) on 16 vCPUs (AMD EPYC).", "PBEsol+U DFPT permittivity and Born charges with their ground state (72 atoms, 32 k-points, further k-points of its own for the field's response, spin-polarised): 15 min on 16 vCPUs (Intel Xeon).", "phono3py and FourPhonon, phonon Boltzmann transport with three-phonon scattering and randomly sampled four-phonon processes, after a fit of force constants to given forces (36 atoms, 125 three-phonon q-points): 46 min on 32 vCPUs (AMD EPYC).", "Together these used 198 vCPU-hours."]}}